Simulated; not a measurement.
{"formula": "SrTaO2N", "space_group": "I4/mcm", "property": "Bader charges", "method": {"name": "r²SCAN, with Bader's analysis of the density", "program": "our DFT code", "known_error": "In our tests on over 100 crystals, our DFT code's and VASP's mean charges of an element differed by 0.01 e in the median, and by about 0.3 e at most, in perchlorates, where our DFT code's match a calculation with all the electrons."}, "notes": ["A Bader charge is not an oxidation state: in a salt it's usually smaller, and in an alloy it also counts how the atoms share the space.", "Our own script averages the atoms' charges, and gives any maximum of the density on a bond between two like atoms of a non-metal or metalloid to those atoms.", "The values leave out spin–orbit coupling.", "The remaining notes are on the crystal's structure and ground state.", "A real form can lie above another if it is made at high pressure or temperature. DFT can also misrank two forms, as r²SCAN puts rutile above anatase, and hcp Co above bcc.", "The gap in r²SCAN is typically 20 to 30% too narrow, by our tests."], "caution": "The crystal's structure or ground state is in some doubt; see the notes after the results.", "values": {"mean_charges_e": {"Sr": 1.59, "Ta": 2.85, "O": -1.36, "N": -1.71}, "mean_basin_volumes_Å3": {"Sr": 15.6, "Ta": 9.3, "O": 12.5, "N": 14.8}}, "structure": {"cell": {"a": 5.621, "c": 8.191}, "sites": [["Sr", "4b", 0, 0.5, 0.25], ["Ta", "4c", 0, 0, 0], ["O", "8h", 0.2026, 0.7026, 0], ["N", "4a", 0, 0, 0.25]], "relaxed_in": "r²SCAN", "starting_structure": "a calculated one from the Materials Project"}, "ground_state": {"method": "r²SCAN", "program": "our DFT code", "energy_above_hull_meV_per_atom": 48, "magnetic_order": "none"}, "notes_on_the_results": {"notes": ["The remaining notes are on the crystal's structure and ground state.", "The crystal lies 48 meV per atom above another structure of this formula, one from the Materials Project in space group Pmc2_1."]}, "run_times": {"this_property": ["Our DFT code, r²SCAN single point with Bader charges (10 atoms, 7×7×7 k-mesh): 11 s on 4 vCPUs (AMD EPYC)."]}}